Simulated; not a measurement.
{"formula": "Fe3P6O20", "space_group": "C222_1", "property": "magnetic ground state among collinear orders", "method": {"name": "r²SCAN+U (U = 2.5 eV on Fe)", "program": "dft", "known_error": "On oxides and halides with a U in our tests, it told rightly whether a magnet has a net moment or is an antiferromagnet in 158 of 184, missed measured ordered moments by 0.3 μB on average, and gave an order to 10 of 11 that really have none. Its competing phases and elements may have used any of our builds. Put on one zero, their energies agreed within 0.13 meV per atom in nine of ten, but about one magnetic run in fifty ended in another state."}, "notes": ["The moments are spins alone, and a site's is that within a sphere whose radius is about 0.4 of its atom's shortest bond.", "A label such as Fe1 counts that element's sites, in the structure's order.", "In our tests on oxides, the gap in r²SCAN with a U missed measured ones by 0.5 eV on average, and was about as often too wide as too narrow."], "caution": "Some of these results are doubtful; see the notes after them.", "values": {"magnetic_order": "ferrimagnetic", "kind_of_order_is_decided_in_this_method": false, "net_moment_μB_per_formula_unit": 6.0, "magnetisation_T": 0.17, "site_moments_μB": {"Fe1": 3.87, "Fe2": 4.1, "Fe3": -3.75, "O1": 0.06, "O2": 0.1, "O3": 0.13, "O4": 0.06, "O5": 0.08, "O6": -0.04, "O7": -0.04, "O10": 0.12}, "list_of_orders": [{"order": "spins opposed in none of the Fe1–Fe2 pairs at 4.73 Å, all of the Fe2–Fe3 pairs at 5.09 Å, none of the Fe1–Fe3 pairs at 5.10 Å and none of the Fe1–Fe1 pairs at 6.76 Å", "energy_meV_per_magnetic_atom": -4.9}, {"order": "spins opposed in half of the Fe1–Fe2 pairs at 4.73 Å, half of the Fe2–Fe3 pairs at 5.09 Å, half of the Fe1–Fe3 pairs at 5.10 Å and all of the Fe1–Fe1 pairs at 6.76 Å", "energy_meV_per_magnetic_atom": -4.2}, {"order": "spins opposed in half of the Fe1–Fe2 pairs at 4.73 Å, all of the Fe2–Fe3 pairs at 5.09 Å, half of the Fe1–Fe3 pairs at 5.10 Å and none of the Fe1–Fe1 pairs at 6.76 Å", "energy_meV_per_magnetic_atom": -4.0}, {"order": "the ground state's order (spins opposed in none of the Fe1–Fe2 pairs at 4.73 Å, all of the Fe2–Fe3 pairs at 5.09 Å, all of the Fe1–Fe3 pairs at 5.10 Å and none of the Fe1–Fe1 pairs at 6.76 Å)", "energy_meV_per_magnetic_atom": -3.7}, {"order": "spins opposed in all of the Fe1–Fe2 pairs at 4.73 Å, none of the Fe2–Fe3 pairs at 5.09 Å, all of the Fe1–Fe3 pairs at 5.10 Å and none of the Fe1–Fe1 pairs at 6.76 Å", "energy_meV_per_magnetic_atom": -3.5}, {"order": "parallel spins", "energy_meV_per_magnetic_atom": 0}]}, "structure": {"cell": {"a": 10.139, "b": 13.308, "c": 12.197}, "sites": [["Fe", "4a", 0.1444, 0, 0], ["Fe", "4b", 0, 0.2491, 0.25], ["Fe", "4b", 0, 0.7124, 0.25], ["P", "8c", 0.057, 0.2003, 0.5158], ["P", "8c", 0.2314, 0.1295, 0.6813], ["P", "8c", 0.2408, 0.0691, 0.227], ["O", "8c", 0.019, 0.2861, 0.5936], ["O", "8c", 0.0365, 0.1118, 0.9774], ["O", "8c", 0.0781, 0.2422, 0.4033], ["O", "8c", 0.1248, 0.3562, 0.2006], ["O", "8c", 0.1305, 0.1435, 0.2148], ["O", "8c", 0.1314, 0.3914, 0.771], ["O", "8c", 0.1382, 0.1831, 0.7571], ["O", "8c", 0.1948, 0.0133, 0.683], ["O", "8c", 0.198, 0.1589, 0.5576], ["O", "8c", 0.2422, 0.4894, 0.6196]], "relaxed_in": "r²SCAN+U (U = 2.5 eV on Fe)", "starting_structure": "a calculated one from the Materials Project"}, "ground_state": {"method": "r²SCAN+U", "program": "dft", "energy_above_hull_meV_per_atom": 47}, "notes_on_the_results": {"notes": ["By their coarse meshes of k-points, the list's energies can be several meV off.", "The magnetic order is undecided, since the lowest states are too close to rank with confidence. One of them has a net moment of 5.0 μB per formula unit, and the values are for another. Spins are parallel out to 4.74 Å, and opposed in all of the Fe2–Fe3 pairs at 5.09 Å and in all of the Fe1–Fe3 pairs at 5.11 Å.", "No state is clearly lower than this one, of those found from 30 collinear starts. The list's distances and energies, per Fe, are from rougher runs with fewer k-points, on the structure relaxed from parallel spins. With the two compared states relaxed and with the full k-points, this state lies 4.6 meV per Fe below parallel spins. The list leaves out further states, from −4.0 up.", "The electrons with a U may settle in several states, and this is the lowest that a search found in this cell."]}}